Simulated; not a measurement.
{"formula": "Ba6Au2Ga", "space_group": "Fmmm", "property": "Bader charges", "method": {"name": "r²SCAN+rVV10, with Bader's analysis of the density", "program": "our DFT code", "known_error": "In our tests on over 100 crystals, our DFT code's and VASP's mean charges of an element differed by 0.01 e in the median, and by about 0.3 e at most, in perchlorates, where our DFT code's match a calculation with all the electrons."}, "notes": ["A Bader charge is not an oxidation state: in a salt it's usually smaller, and in an alloy it also counts how the atoms share the space.", "Our own script averages the atoms' charges, and gives any maximum of the density on a bond between two like atoms of a non-metal or metalloid to those atoms.", "Electrons between the atoms, as in an electride, count as an atom's unless the density has a maximum there.", "The values leave out spin–orbit coupling."], "values": {"mean_charges_e": {"Ba": 0.81, "Au": -1.63, "Ga": -1.62}, "mean_basin_volumes_Å3": {"Ba": 40.8, "Au": 43.1, "Ga": 44.0}}, "structure": {"cell": {"a": 5.737, "b": 15.253, "c": 17.137}, "sites": [["Ba", "8h", 0, 0.3746, 0], ["Ba", "16m", 0, 0.122, 0.1683], ["Au", "8i", 0, 0, 0.3377], ["Ga", "4a", 0, 0, 0]], "relaxed_in": "r²SCAN+rVV10", "starting_structure": "a calculated one from the Alexandria database"}, "ground_state": {"method": "r²SCAN+rVV10", "program": "our DFT code", "energy_above_hull_meV_per_atom": 0, "magnetic_order": "antiferromagnetic", "kind_of_order_is_decided_in_this_method": false}, "notes_on_the_results": {"notes": ["The remaining notes are on the crystal's structure and ground state.", "The magnetic order is undecided, since the lowest states are too close to rank with confidence. Each spin is spread over several atoms or lies between them. The spin density's absolute value adds up to 1.91 μB per formula unit, and the moments within atomic spheres, without their signs, to 0.40. The state that counts as parallel spins has a net moment of 0.02 μB per formula unit, though part of that state's own spin density is opposed, so that its absolute value adds up to 0.56. DFT often gives a metal weak moments that the real one lacks, so this one's may not be real."]}, "run_times": {"this_property": ["Our DFT code, r²SCAN+rVV10 single point with Bader charges (18 atoms, 162 k-points, spin-polarised): 5.3 min on 16 vCPUs (Intel Xeon).", "Our DFT code, r²SCAN+rVV10 single point with Bader charges (18 atoms, 162 k-points, spin-polarised): 18 min on 32 vCPUs (Intel Xeon).", "Together these used 11 vCPU-hours."]}}